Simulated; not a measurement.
{"formula": "Co2B2O5", "space_group": "P-1", "property": "surface energy and band edges", "of": {"face": "(0 1 -1)", "termination": "O, with Co at 0.30 Å beneath it as cut"}, "method": {"name": "r²SCAN+U (U = 2.3 eV on Co) on a slab, with HSE06 for the band edges that are marked so", "program": "dft", "known_error": "Magnets with a gap are untested, and on ten faces of other crystals ionisation energies were on average 0.8 eV too low in r²SCAN and 0.4 eV off in HSE06, and up to 1.7 and 1.1 too low. No slab in those tests had a U."}, "notes": ["The slab was started in the crystal's magnetic order, and no other was tried at the face.", "The band edges are the crystal's own, and leave out the face's states in the gap.", "The moments are sizes, for each element's outermost atoms, however deep those lie. Each is within a sphere whose radius is about 0.4 of its atom's shortest bond, so a change in that bond at the face changes the value by that alone.", "The cut breaks 12.9 Co–O (2.04 to 2.07 Å) bonds per nm², for the two new faces together.", "The slab is bare and stoichiometric. A learned potential (PET-OMat) chose its cut and starting positions, from which r²SCAN+U relaxed it, with its middle held. A reconstruction may have been missed.", "The remaining notes are on the crystal's structure and ground state.", "In our tests on oxides, the gap in r²SCAN with a U missed measured ones by 0.5 eV on average, and was about as often too wide as too narrow.", "r²SCAN+U can choose the wrong magnetic order, or give one to a crystal that really has none."], "caution": "Some of these results are doubtful; see the notes after them.", "values": {"surface_energy_J_per_m2": 0.74, "ionisation_energy_eV": 6.45, "electron_affinity_eV": 3.08, "ionisation_energy_hse06_eV": 6.95, "electron_affinity_hse06_eV": 2.43, "gap_at_face_eV": 3.2, "empty_surface_states_below_conduction_bottom_eV": 0.16, "tensile_surface_stress_averaged_over_directions_N_per_m": 1.9, "outer_atoms_move_out_from_slab_middle_A": {"O": -0.08}, "moment_within_spheres_of_topmost_atoms_μB": {"Co": 2.59}, "their_moment_within_spheres_in_the_crystal_μB": {"Co": 2.58}}, "structure": {"cell": {"a": 3.173, "b": 6.168, "c": 9.256, "alpha": 104.41, "beta": 90.57, "gamma": 92.02}, "sites": [["Co", "2i", 0.2284, 0.2175, 0.3593], ["Co", "2i", 0.2633, 0.6278, 0.8996], ["B", "2i", 0.1652, 0.1176, 0.8296], ["B", "2i", 0.1994, 0.6823, 0.354], ["O", "2i", 0.0617, 0.8618, 0.2992], ["O", "2i", 0.2416, 0.4783, 0.2558], ["O", "2i", 0.238, 0.3011, 0.945], ["O", "2i", 0.271, 0.7209, 0.5017], ["O", "2i", 0.2834, 0.9057, 0.8173]], "relaxed_in": "r²SCAN+U (U = 2.3 eV on Co)", "starting_structure": "a measured one from the Crystallography Open Database", "slab": {"atoms": 72, "thickness_A": 22.6, "surface_cell": {"a": 3.17, "b": 9.76, "gamma": 91.8}}}, "ground_state": {"method": "r²SCAN+U", "program": "dft", "energy_above_hull_meV_per_atom": 24, "magnetic_order": "antiferromagnetic"}, "notes_on_the_results": {"notes": ["In HSE06 the crystal and the slab may have their open shells in different states, so its band edges are less sure.", "In the slab's middle, the orbitals that have a U started from the crystal's own filling. Near its faces they went on from a thinner slab's, which had started from that too. The free atoms were slightly shaken. Some or all of the outer Co ions ended in another filling than the crystal's. The outer ions' other fillings weren't searched, and one may lie lower."]}, "run_times": {"this_property": ["The learned potential PET-OMat, first guess at the structure, which DFT may not use (36 atoms): 12 s on 4 vCPUs (AMD EPYC).", "The learned potential PET-OMat, screening and relaxations of candidate slabs, 5 runs: from 10 s (at most 96 atoms) to 17 min (at most 200 atoms, 9 faces) on 16 vCPUs (AMD EPYC), summing to 29 min.", "r²SCAN+U relaxation in a fixed cell, 11 runs (spin-polarised): from 75 s (36 atoms, 12 k-points, cell with vacuum, 6 steps) to 93 min (216 atoms, 4 k-points, cell with vacuum, 11 steps) on 16 vCPUs (Intel Xeon), summing to 4.1 h.", "r²SCAN+U single point, 15 runs (spin-polarised): from 22 s (36 atoms, 40 k-points) to 10 min (216 atoms, 4 k-points, cell with vacuum) on 16 vCPUs (Intel Xeon), summing to 52 min.", "r²SCAN+U single point with band energies, 6 runs (spin-polarised): from 17 s (36 atoms, 20 k-points, bands at 1 k-point) to 25 min (216 atoms, 4 k-points, bands at 14 k-points, cell with vacuum) on 16 vCPUs (Intel Xeon), summing to 67 min.", "HSE06 single point with band energies (36 atoms, 20 k-points, bands at 2 k-points, spin-polarised): 2.9 min on 16 vCPUs (Intel Xeon).", "HSE06 single point, 3 runs (144 atoms, 2 k-points, spin-polarised, cell with vacuum): 4.4 to 15 h each on 32 vCPUs, summing to 26 h.", "HSE06 single point (36 atoms, 8 k-points, spin-polarised, cell with vacuum): 38 min on 16 vCPUs (Intel Xeon).", "HSE06 single point, with its SCF unconverged, 2 runs (144 atoms, 2 k-points, spin-polarised, cell with vacuum): 78 to 87 min each on 32 vCPUs (Intel Xeon).", "Together these used 1045 vCPU-hours.", "These runs were for 4 cuts of its faces together."]}}